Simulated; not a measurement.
{"fragment": "H2", "formula": "H2", "covered_by": "Cl*, 14 in the cell, or 10.3 a nm²", "face": "C54-TiSi₂(111)", "about": "Part of a network of reactions for the thermal atomic layer deposition of TiSi2 on itself. The slab was cut from the crystal at rev-vdW-DF2's lattice (a = 4.805, b = 8.267, c = 8.541 Å), and is 6.9 Å thick, with its lowest 42% of atoms held and Si outermost. In rev-vdW-DF2 it had the lowest surface energy of 26 endings of 9 low-index faces that aren't polar, each in its smallest cell, at chemical potentials midway between those of the film's equilibria with its two neighbouring solids. In rev-vdW-DF2's tests of this slab with Cl, CO and an adatom, a finer k-mesh than the energies' moved an energy of adsorption by up to 0.01 eV (1.1%), a wider cell (where the site was the same) by 0.006 eV (0.5%), and more held layers by 0.04 eV (3.5%), where the percentages are of those energies' mean size. The film is taken to be this form of the crystal, though it may grow in another, or be amorphous.", "method": "Plane-wave PAW DFT in our DFT code. rev-vdW-DF2 made the structures and vibrations, from starts that learned potentials proposed, and r²SCAN+rVV10, optB88-vdW and RPBE are single points on those structures. optB88-vdW is close kin to rev-vdW-DF2, so their agreement shows little. RPBE has no dispersion, so it binds large fragments too weakly, to the slab and to each other. A star marks what is adsorbed. Energies are electronic, with no zero-point energy unless they say so. PET-MAD ran with D3 dispersion. The slab is Ti24Si48, with its lowest 30 atoms held, in a cell of 1.36 nm² by 25 Å, with a dipole correction. Its k-mesh is 2×2 shifted for structures and 3×3 for energies, which are extrapolated from a Gaussian smearing of 0.2 eV. Each energy had a search for lower electronic states. rev-vdW-DF2's also tested for a magnet, and the other methods have spin only where it found one. In a bond or a structure the slab's atoms are marked (s) and the layer's (l), and z is from the slab's highest atom under the layer alone. Atoms count as bonded within 1.22 times the sum of their covalent radii plus 0.1 Å, and hollows of different stacking aren't told apart. Wavenumbers are with the slab held still, so by the reduced mass the stretch of a bond to one of its atoms is too low, by up to about half where that atom is much the lighter. The layer is held still too, so the stretch of a heavy atom's bond to one of its light atoms can be several times too low. The layer's copies are spectators, and whatever the equation names is added to them. Every structure has that same count, which stay whole on the slab but are arranged anew, and its energy is taken against the layer alone, as its own search arranged it, which needn't be the lowest way. What is added can squeeze the spectators into the rest of a small cell, which can cost more than on a wide face at this coverage. Only a metal atom that is added, bare or in a complex, may bond to spectators, and not if one of its ligands is their like. Any other bond to one counts as another species, and so as another step. Whether such a layer would form, or last at a process's temperature, isn't tested here.", "the_layer_alone_in_rev-vdW-DF2": {"copies_by_their_bonds": {"Cl to 1 Si and 1 Ti": 6, "Cl to 1 Si": 6, "Cl to 1 Si and 2 Ti": 2}, "it_rebuilds_the_face": "It moves atoms of the slab by up to about 1.6 Å."}, "known_errors": ["Against 9 binding energies of H, O and small molecules on Ru, Rh and Ir, derived from measurements, the mean absolute error was 0.33 eV (29% of the mean size) in rev-vdW-DF2, 0.49 (43%) in r²SCAN+rVV10, 0.33 (29%) in optB88-vdW and 0.29 (25%) in RPBE. In rev-vdW-DF2, all of them were too strong. RPBE's error is mostly that of NH₃ and two alkanes, which it binds too weakly or not at all. In rev-vdW-DF2, 7 differences between them of over 0.2 eV (0.61 on average) were 25% off, and 100% had the right sign. So rev-vdW-DF2 missed our pass mark (0.2 eV and 25%, with differences under 50% off and 85% right in sign). Trends between faces are barely tested. No measured case had a halogen, a precursor or a large ligand, or was on Mo or a compound.", "That check is of clean faces. Among spectators only two values were checked, water's binding among O on Ru and CO's barrier to burning among O on Rh (with 0.44 of a layer, against the measured 0.5), and the mean absolute error was 0.18 eV (20% of the mean size) in rev-vdW-DF2, 0.33 (37%) in r²SCAN+rVV10, 0.18 (21%) in optB88-vdW and 0.27 (30%) in RPBE. These are too few for a pass.", "A lower arrangement may exist. A fragment that is no step's reactant has seldom had such a start.", "Of 161 random states and tops on covered faces, a search twice as long from another seed found one lower by over 0.1 eV for 29 (18%), by 1.12 eV at most, and only a higher one for 25. It found one for 1 of the 2 that had none.", "In 14 random cases with no spin in the narrower cells, VASP's r²SCAN+rVV10 gave the saddles' heights over their two ends within 0.008 eV of this program's on average (1.0% of their mean size), and 0.04 eV at worst."], "search": "The learned potential PET-MAD relaxed 112 starts, and then 64 changes to the lowest. The starts brought the free molecule down onto the layer or into a hole in it, or took its poses from the clean face, so a lower form may lie behind a barrier. Some were set aside, as one of the slab's atoms left its site (8 starts); it left the surface (7 starts); it broke up (2 starts). Another learned potential relaxed the lowest again. DFT relaxed 5 of the proposed structures.", "reaction": "H2(g) → H2*", "its_energy_eV": {"covered": {"rev-vdW-DF2": -0.09, "r²SCAN+rVV10": -0.08, "optB88-vdW": -0.11, "RPBE": 0.03, "range": "0.14 eV, of values near zero (0.03 eV without RPBE)", "signs": "too near zero to tell"}, "clean": {"rev-vdW-DF2": -0.05, "r²SCAN+rVV10": -0.05, "optB88-vdW": -0.07, "RPBE": 0.01}}, "rise_from_the_clean_face_eV": {"rev-vdW-DF2": -0.03, "r²SCAN+rVV10": -0.03, "optB88-vdW": -0.05, "RPBE": 0.02, "range": "0.07 eV, of values near zero (0.02 eV without RPBE)", "signs": "too near zero to tell"}, "in_rev-vdW-DF2": {"bonded": "it lies clear of the slab", "bonded_on_the_clean_face": "no bond to the slab", "bonds_to_the_slab_Å": "none, and the nearest contact is 3.74 Å", "own_bonds_Å": {"H1–H2": 0.75}, "bader_charge_e": -0.0, "bader_charges_e": {"H1": -0.01, "H2": 0.0}, "work_function_eV": {"the_layer_alone": 5.29, "with_it": 5.28}, "wavenumbers_cm-1": "34 76 140 174 174 4279", "to_the_nearest_spectators_Å": ["H2–Cl(l) 3.33", "H2–Cl(l) 3.35", "H1–Cl(l) 3.36"], "structure_Å": "H1 0.00 0.00 2.64; H2 0.72 -0.20 2.71; Cl(l) 0.30 -2.78 0.66; Cl(l) 3.46 -1.72 1.53; Cl(l) 0.12 1.71 -0.25"}, "doubts": ["Some of these results are doubtful; see the notes after them."], "notes_on_the_results": {"doubts": ["H2*, with the layer, moves an atom of the slab by about 1.91 Å, so it doesn't simply lie on the face as that was cut.", "In rev-vdW-DF2 3 of 5 starts of H2* didn't stay as they were. The lowest of those moved an atom of the surface by 2.3 Å, 0.09 eV below the given state, which may be short-lived."]}, "run_times": ["a search for a fragment's layers with the learned potential PET-MAD (96 atoms): 2,036 s on 16 vCPUs (AMD EPYC).", "anneals by molecular dynamics, and relaxations with a learned potential, and not DFT (86 atoms): 77 s on one shared H100.", "relaxations with a learned potential, and not DFT, 2 runs (86 to 88 atoms): 1 to 2 s each on one shared H100.", "rev-vdW-DF2 relaxation of a slab in our DFT code, 10 runs (86 to 88 atoms): 74 to 353 s each on 16 vCPUs (AMD EPYC, Intel Xeon).", "rev-vdW-DF2 single point on a slab in our DFT code, with a search for lower electronic states, 8 runs (86 to 88 atoms): 26 to 361 s each on 16 vCPUs (AMD EPYC, Intel Xeon).", "a search for a fragment's poses with the learned potential PET-MAD (74 atoms): 124 s on 16 vCPUs (AMD EPYC).", "a search for a fragment's poses among spectators with the learned potential PET-MAD (88 atoms): 1,855 s on 16 vCPUs (Intel Xeon).", "r²SCAN+rVV10 single point on a slab in our DFT code, with a search for lower electronic states, 5 runs (86 to 88 atoms): 95 to 192 s each on 16 vCPUs (AMD EPYC, Intel Xeon).", "optB88-vdW single point on a slab in our DFT code, with a search for lower electronic states, 5 runs (86 to 88 atoms): 31 to 93 s each on 16 vCPUs (AMD EPYC, Intel Xeon).", "RPBE single point on a slab in our DFT code, with a search for lower electronic states, 5 runs (86 to 88 atoms): 25 to 104 s each on 16 vCPUs (AMD EPYC, Intel Xeon).", "rev-vdW-DF2 force constants of an adsorbate by finite differences in our DFT code (88 atoms): 182 s on 16 vCPUs (AMD EPYC).", "rev-vdW-DF2 relaxation with a molecule's height held in our DFT code, with the learned potential PET-MAD choosing the steps, 2 runs (88 atoms): 79 to 189 s each on 16 vCPUs (AMD EPYC, Intel Xeon)."]}